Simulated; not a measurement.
{"material": "amorphous Bi₇₀Nb₁₄Ta₉Ti₇ oxide", "nominal_atomic_percent": {"Bi": 25.32, "Nb": 5.06, "O": 63.83, "Ta": 3.25, "Ti": 2.53}, "how_its_cells_were_made": "The learned potential PET-MAD-S 1.6 cooled 6 melts of about 101 atoms (starting temperature 3700 to 4000 K) at 82 to 88 K/ps, with its pressure corrected to DFT's, to 45% of their starting temperature, and then to 300 K in a few ps. VASP, in r²SCAN+rVV10 without spin, then relaxed each glass's atoms and volume at 0 K. Springs kept the hot anions from pairing. So fast a quench leaves more disorder than a real glass has, and the composition may really crystallise or unmix.", "cell": "Number 2 of 6. One cell's values scatter about the glass's.", "atoms_in_the_cell": {"Bi": 25, "Nb": 5, "O": 64, "Ta": 4, "Ti": 2}, "structure": {"method": "A learned potential's quench, last relaxed in r²SCAN+rVV10 by our DFT code.", "cubic_cell_side_angstrom": 11.737, "positions_angstrom": {"Bi": [[4.15, 8.5, 8.95], [6.51, 1.46, 3.19], [7.55, 10.54, 5.43], [0.42, 3.69, 3.54], [11.47, 5.64, 0.7], [7.49, 2.51, 7.03], [4.66, 4.62, 4.31], [0.56, 0.96, 0.98], [10.17, 7.05, 9.56], [3.4, 10.39, 0.79], [10.64, 9.09, 1.5], [5.12, 8.02, 5.61], [10.09, 10.7, 9.2], [4.7, 3.97, 8.49], [6.83, 7.75, 2.62], [4.49, 0.63, 6.07], [1.8, 5.46, 9.02], [7.12, 8.16, 10.76], [8.92, 1.09, 11.73], [2.86, 0.43, 9.53], [4.49, 5.78, 0.08], [1.45, 10.02, 4.28], [9.98, 7.38, 4.09], [10.33, 4.65, 6.32], [7.9, 4.63, 11.36]], "Nb": [[8.34, 4.25, 3.38], [9.76, 0.57, 3.48], [1.6, 6.81, 6.1], [6.45, 11.53, 9.16], [7.24, 6.29, 7.4]], "O": [[5.94, 5.92, 6.05], [5.42, 10.46, 5.43], [4.81, 11.59, 8.07], [10.18, 11.72, 5.09], [0.24, 9.62, 9.59], [4.46, 2.15, 1.08], [0.1, 7.31, 11.12], [8.97, 6.43, 6.72], [6.42, 7.99, 7.48], [7.91, 11.43, 3.41], [0.03, 6.08, 5.24], [5.04, 6.92, 3.66], [1.41, 9.56, 0.67], [6.63, 1.13, 5.35], [10.43, 11.22, 2.09], [5.31, 2.65, 6.96], [5.56, 3.96, 10.66], [10.59, 6.84, 2.15], [1.48, 8.65, 5.95], [6.99, 8.46, 4.67], [9.33, 8.94, 10.21], [8.26, 3.88, 5.57], [4.99, 0.17, 10.83], [5.21, 7.13, 10.15], [6.04, 9.64, 9.69], [2.41, 0.43, 11.67], [2.41, 7.41, 9.87], [10.9, 2.48, 7.85], [6.55, 1.68, 9.46], [3.82, 5.11, 2.37], [0.35, 3.01, 5.51], [3.89, 2.33, 9.73], [4.1, 7.67, 1.17], [8.49, 2.18, 3.31], [8.92, 8.76, 2.73], [9.24, 2.63, 10.28], [2.89, 11.7, 2.64], [11.73, 2.7, 11.69], [7.94, 6.13, 3.45], [6.44, 3.75, 3.41], [2.28, 3.7, 7.43], [2.63, 6.29, 4.57], [0.44, 6.23, 7.7], [11.37, 4.55, 9.74], [3.0, 6.44, 7.37], [10.14, 4.54, 4.07], [6.93, 4.49, 8.15], [1.99, 0.79, 6.83], [11.57, 8.95, 3.46], [8.12, 11.38, 10.43], [8.81, 4.21, 1.57], [2.84, 8.8, 3.37], [9.52, 6.15, 11.38], [7.56, 11.41, 7.71], [3.07, 9.76, 10.37], [11.09, 1.94, 3.02], [7.86, 6.73, 9.35], [10.82, 0.46, 10.52], [1.75, 2.5, 2.09], [1.55, 6.51, 1.76], [7.02, 2.07, 0.42], [1.14, 1.96, 9.21], [6.52, 6.03, 0.65], [4.01, 2.34, 3.99]], "Ta": [[11.13, 2.71, 9.85], [3.08, 6.99, 2.66], [5.39, 2.04, 11.14], [1.06, 2.31, 7.21]], "Ti": [[1.34, 8.76, 10.69], [3.32, 1.73, 2.45]]}}, "density": {"method": "The volume that VASP's r²SCAN+rVV10 gave after the learned potential's quench.", "known_error": "It was 4% from the measured density (root mean square) in 45 oxide glasses and dense films.", "g_per_cm3": 7.74}, "thermal_conductivity": {"method": "Calculated by the harmonic theory of Allen and Feldman, in r²SCAN+rVV10 without spin, by our plane-wave PAW DFT code. That relaxed the cell's atoms again at its volume, to 0.003 eV/Å, and found its force constants by perturbation theory, at 500 eV and Γ. They were interpolated to 4×4×4 wavevectors, with the long-ranged forces of the Born charges. A mode's diffusivity sums its couplings to the others by the heat flux, and we gave that sum's delta function a Gaussian's standard deviation of 0.86 meV, which is four spacings of the lower half of the modes. The modes have Bose–Einstein statistics, and the structure is frozen at every temperature. Anharmonicity, the long free paths of sound waves, any electrons' heat and a film's interfaces are left out.", "known_error": "It usually reads low, and it failed its check on films. For about 55 bulk oxide glasses at room temperature, it gave a median 0.8 of the measured value, and 0.65 to 1.1 for eight in ten. About a quarter of those were measured as diffusivities, which we multiplied by our own heat capacities. For 19 oxide and nitride films the median was 0.8 too, but that range was 0.5 to 1.6, and it predicted the changes between one laboratory's films no better than assuming none. In–Zn and In–Ga–Zn oxides read 0.45 to 0.75, and no oxide of Hf or Zr could be checked. Other temperatures are nearly unchecked, and the cold values can be much lower still, as Si₃N₄'s was at 100 K.", "at_300_k_w_per_m_k": 0.554, "along_x_y_and_z_at_300_k_w_per_m_k": [0.584, 0.566, 0.511], "by_temperature_w_per_m_k": {"100 K": 0.293, "150 K": 0.391, "200 K": 0.464, "250 K": 0.516, "300 K": 0.554, "400 K": 0.6, "500 K": 0.626, "600 K": 0.642}}, "dielectric_response": {"method": "Perturbation theory in r²SCAN+rVV10 by our DFT code, on a shifted 2×2×2 mesh, with the ions' part from the harmonic modes at Γ. One soft mode can dominate that part in a cell.", "known_error": "These weren't themselves checked against measurements. In 356 oxide cells both constants were a median 2% above those of a method in VASP, whose static constant erred by about 25% against measured oxides. That one was 1.6 to 1.8 times too high for five of nine films with much La or Zr, and only 0.4 to 0.6 of the four highest measured constants, those of Nb₂O₅, SrTa₂O₆, LaLuO₃ and a bismuth borate.", "electronic_dielectric_constant": 5.0, "static_dielectric_constant": 28.2, "mean_born_charges_e": {"Bi": 4.19, "Nb": 5.87, "O": -2.61, "Ta": 5.92, "Ti": 4.56}}, "run_times": ["r²SCAN+rVV10 relaxation, perturbation theory with a field and Allen–Feldman sums in our DFT code (100 atoms): 767 s on 16 vCPUs (AMD EPYC)."]}